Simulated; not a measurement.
{"formula": "FePTe", "space_group": "P2_1/c", "property": "Mössbauer parameters", "of": {"nucleus": "57Fe"}, "method": {"name": "r²SCAN", "program": "dft", "known_error": "In our tests its isomer shifts missed 37 measured ones by 0.07 mm/s on average, and its splittings were typically a quarter off, but far more in FeSi, FeP and FeSe and where d orbitals are nearly degenerate."}, "notes": ["The parameters are for atoms at rest. Velocities are for the γ ray of 14.41 keV. The splitting has the sign of eQVzz, for the excited level's tabulated quadrupole moment Q of +160 mb (Stone, IAEA, INDC(NDS)-0833, 2021).", "The isomer shift is against α-iron, at room temperature, from the density at the nucleus by a straight line that is fitted to the measured shifts of 37 sites.", "Spin–orbit coupling is left out, which can move the gradients at and beside Te. In our tests it moved some heavy elements' by next to nothing, and Bi's in Bi₂Se₃ by over half."], "caution": "The crystal's structure or ground state is in some doubt; see the notes after the results.", "structure": {"cell": {"a": 6.048, "b": 5.938, "c": 6.032, "beta": 113.32}, "sites": [["Fe", "4e", 0.2044, 0.0172, 0.2041], ["P", "4e", 0.139, 0.1459, 0.8376], ["Te", "4e", 0.3437, 0.6246, 0.1398]], "relaxed_in": "r²SCAN", "starting_structure": "a calculated one from the Alexandria database"}, "values": {"sites": {"Fe": {"isomer_shift_mm_per_s": 0.2, "quadrupole_splitting_mm_per_s": 0.73, "Vzz_1e21_V_per_m2": 4.02, "asymmetry": 0.74, "Vzz_axis": "at 47° to its shortest bond (to P)"}}}, "ground_state": {"method": "r²SCAN", "program": "dft", "energy_above_hull_meV_per_atom": 74, "magnetic_order": "none"}, "notes_on_the_results": {"notes": ["By Löwdin's projections, Fe's d orbitals hold 7.10 electrons, and dxy + dx²−y² − (dxz + dyz)/2 − dz² is +0.11, with z along the axis of Vzz. These counts move charge from anions to cations, so they compare only between sites with like neighbours, and to about 0.03 electron. A positive imbalance makes Vzz more positive, but uneven p orbitals, which aren't counted, often outweigh it.", "The remaining notes are on the crystal's structure and ground state.", "Without spin–orbit coupling, a narrow gap in r²SCAN of a compound of Sb, Te, Hg or Tl can be too wide as well as too narrow."]}, "run_times": {"this_property": ["r²SCAN single point with electric field gradients (12 atoms, 192 k-points): 26 s on 4 vCPUs (AMD EPYC).", "r²SCAN single point (12 atoms, 192 k-points): 36 s on 4 vCPUs (AMD EPYC).", "Together these used 4.1 vCPU-minutes."]}}